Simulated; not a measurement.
{"formula": "BaTiPdAs2", "space_group": "I-4m2", "property": "elastic stiffness", "method": {"name": "r²SCAN, from the stresses under strains of about 2% with the atoms relaxed, at 0 K", "program": "dft", "known_error": "In our tests of r²SCAN on semiconductors and insulators without moments, the bulk modulus was typically 6% from the measured one (167 crystals), and the shear modulus 4%, mostly too high (57). The strained cells have tetrahedra with Blöchl's correction."}, "notes": ["The constants are the independent ones, in Voigt's notation, with x along a and y in the plane of a and b.", "The first three moduli are a polycrystal's, as Hill's means of Reuss's and Voigt's bounds, and they give the sound speeds and the Debye temperature. The hydrostatic bulk modulus is a single crystal's, in the limit of zero pressure. The minimum conductivity is Cahill's estimate of what vibrations alone would carry in the same solid fully disordered, at high temperature, and isn't the crystal's.", "An elastically stable crystal can still have unstable vibrations."], "caution": "The crystal's structure or ground state is in some doubt; see the notes after the results.", "structure": {"cell": {"a": 4.142, "c": 13.435}, "sites": [["Ba", "2a", 0, 0, 0], ["Ti", "2c", 0, 0.5, 0.25], ["Pd", "2d", 0, 0.5, 0.75], ["As", "4e", 0, 0, 0.3595]], "relaxed_in": "r²SCAN", "starting_structure": "a calculated one from the Alexandria database"}, "values": {"bulk_modulus_GPa": 65.9, "shear_modulus_GPa": 29.3, "young_modulus_GPa": 76.6, "poisson_ratio": 0.31, "elastically_stable": true, "elastic_constants_GPa": {"C11": 119, "C12": 46.6, "C13": 45.4, "C33": 86.9, "C44": 24.2, "C66": 38.9}, "density_g_per_cm3": 6.36, "hydrostatic_bulk_modulus_GPa": 65.2, "bulk_modulus_bounds_GPa": [65.2, 66.7], "shear_modulus_bounds_GPa": [28.6, 30.0], "universal_anisotropy_index": 0.26, "bulk_over_shear_modulus": 2.25, "young_moduli_along_x_y_z_GPa": [90.0, 90.0, 62.0], "linear_compressibilities_along_x_y_z_per_TPa": [4.03, 4.03, 7.29], "longitudinal_sound_speed_km_per_s": 4.06, "transverse_sound_speed_km_per_s": 2.15, "mean_sound_speed_km_per_s": 2.4, "debye_temperature_K": 251, "minimum_lattice_thermal_conductivity_W_per_m_K": 0.57}, "ground_state": {"method": "r²SCAN", "program": "dft", "energy_above_hull_meV_per_atom": 0, "magnetic_order": "none"}, "notes_on_the_results": {"notes": ["The remaining notes are on the crystal's structure and ground state.", "In r²SCAN, a gap as narrow as this crystal's is often half the real one, or less."]}, "run_times": {"this_property": ["r²SCAN relaxation in a fixed cell for the elastic constants, 4 runs (5 atoms, 16×16×16 k-mesh): from 37 s to 88 s (both of those: 3 steps) on 16 vCPUs (Intel Xeon), summing to 4.4 min."]}}